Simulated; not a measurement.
{"formula": "TlCrGe2Cl8", "space_group": "P-3", "property": "electric field gradients and quadrupole couplings", "method": {"name": "r²SCAN+U+rVV10 (U = 1 eV on Cr)", "program": "dft", "known_error": "In our tests on 74 crystals, none a known magnet or with a U, 83 quadrupole couplings lay typically 10% from the measured ones, but small ones can be far off, and in four salts with nearly degenerate d orbitals Fe's Mössbauer splittings were mostly 1.6 to 3 times too large."}, "notes": ["The gradients are for atoms at rest. Vzz is the tensor's principal value of largest size. A coupling is the size of eQVzz/h, for the isotope's tabulated quadrupole moment Q (Stone, IAEA, INDC(NDS)-0833, 2021). A site's number counts its element's sites in the structure's order.", "Spin–orbit coupling is left out, which can move the gradients at and beside Tl. In our tests it moved some heavy elements' by next to nothing, and Bi's in Bi₂Se₃ by over half.", "We haven't compared a gradient at Tl with measurement, so the known error doesn't cover it.", "The gradients are those of the magnetic state, whose order, uneven filling of the orbitals or slight distortion can give a site a gradient or an asymmetry that the structure's symmetry forbids. Where it makes a site's atoms differ, the largest is given. An NQR line leaves out the hyperfine field of that order, which would split it.", "The remaining notes are on the crystal's structure and ground state.", "In our tests on five chlorides and bromides, the gap in r²SCAN with a U was up to 1.5 eV too narrow.", "r²SCAN+U+rVV10 can choose the wrong magnetic order, or give one to a crystal that really has none."], "caution": "Some of these results are doubtful; see the notes after them.", "structure": {"cell": {"a": 6.517, "c": 8.126}, "sites": [["Tl", "1a", 0, 0, 0], ["Cr", "1b", 0, 0, 0.5], ["Ge", "2d", "1/3", "2/3", 0.3334], ["Cl", "2d", "1/3", "2/3", 0.0571], ["Cl", "6g", 0.0743, 0.3222, 0.6697]], "relaxed_in": "r²SCAN+U+rVV10 (U = 1 eV on Cr)", "starting_structure": "a calculated one from the Alexandria database"}, "values": {"sites": {"Tl": {"Vzz_1e21_V_per_m2": -8.29, "asymmetry": 0.0}, "Cr": {"Vzz_1e21_V_per_m2": -0.193, "asymmetry": 0.0, "isotope": "53Cr", "quadrupole_coupling_size_MHz": 0.699, "highest_NQR_line_MHz": 0.35}, "Ge": {"Vzz_1e21_V_per_m2": -17.4, "asymmetry": 0.0, "isotope": "73Ge", "quadrupole_coupling_size_MHz": 82.7, "highest_NQR_line_MHz": 13.8}, "Cl1": {"Vzz_1e21_V_per_m2": 14.0, "asymmetry": 0.0, "Vzz_axis": "along c (towards a neighbouring Ge)", "isotope": "35Cl", "quadrupole_coupling_size_MHz": 27.7, "highest_NQR_line_MHz": 13.9}, "Cl2": {"Vzz_1e21_V_per_m2": 8.59, "asymmetry": 0.86, "Vzz_axis": "at 17° to its shortest bond (to Cr)", "isotope": "35Cl", "quadrupole_coupling_size_MHz": 17.0, "highest_NQR_line_MHz": 9.47}}}, "ground_state": {"method": "r²SCAN+U+rVV10", "program": "dft", "energy_above_hull_meV_per_atom": 40, "magnetic_order": "ferromagnetic", "kind_of_order_is_decided_in_this_method": false}, "notes_on_the_results": {"notes": ["By Löwdin's projections, Cl1's p orbital along the axis of Vzz holds 1.59 electrons, and the two across it 1.88 each on average; Cl2's p orbital along the axis of Vzz holds 1.71 electrons, and the two across it 1.84 each on average. These counts move charge from anions to cations, so they compare only between sites with like neighbours, and to about 0.03 electron. In our tests such counts followed large changes of a gradient, but not always those of about 10%.", "Where the asymmetry is near 1, Vzz's sign and axis say little.", "The remaining notes are on the crystal's structure and ground state.", "The crystal's relaxation began in space group P-1 with 12 atoms in the primitive cell, and ended within 0.03 Å of the higher symmetry of space group P-3.", "The magnetic order is undecided, since the lowest states are too close to rank with confidence.", "The gap depends on the order: in r²SCAN+U+rVV10 and on the same k-points, another state, with opposed spins and no net moment, has a gap that is 0.14 eV wider."]}, "run_times": {"this_property": ["r²SCAN+U+rVV10 single point with electric field gradients (12 atoms, 144 k-points, spin-polarised): 82 s on 16 vCPUs (Intel Xeon).", "r²SCAN+U+rVV10 single point (12 atoms, 144 k-points, spin-polarised): 73 s on 16 vCPUs (Intel Xeon).", "Together these used 41 vCPU-minutes."]}}